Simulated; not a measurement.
{"formula": "InGaCl4", "space_group": "Pnma", "property": "spin–orbit splittings at the band edges", "method": {"name": "r²SCAN with spin–orbit coupling", "program": "dft", "known_error": "In our tests on 11 semiconductors with no atom heavier than tellurium, r²SCAN's split-off energies were typically 5% under the measured ones (in Carrier and Wei, arXiv:cond-mat/0403409), while its gaps are usually too narrow, and its spin splittings have had only one test against measurement (Sakano et al., arXiv:1205.3005)."}, "notes": ["The bands, and so the gap, were made self-consistent with spin–orbit coupling, with no atom moved.", "The crystal has an inversion, which with time reversal keeps every level twofold, so no band's spins are split.", "Coordinates of k are in the reciprocal axes of the conventional cell.", "The remaining notes are on the crystal's structure and ground state.", "The gap of a halide in r²SCAN+rVV10 is typically 25 to 35% too narrow, by our tests."], "values": {"r²SCAN_gap_without_the_coupling_eV": 3.82, "r²SCAN_gap_with_the_coupling_eV": 3.8, "valence_top_at": "near k = (0, 0.33, 0)", "conduction_bottom_at": "Γ", "valence_spin_splitting_meV": 0, "valence_spin_splitting_coefficient_α_eV_Å": 0, "conduction_spin_splitting_meV": 0, "conduction_spin_splitting_coefficient_α_eV_Å": 0}, "structure": {"cell": {"a": 10.502, "b": 6.974, "c": 9.312}, "sites": [["In", "4c", 0.2034, 0.25, 0.2271], ["Ga", "4c", 0.066, 0.25, 0.6861], ["Cl", "4c", 0.2443, 0.25, 0.5659], ["Cl", "4c", 0.3984, 0.25, 0.9509], ["Cl", "8d", 0.0653, 0.5015, 0.826]], "relaxed_in": "r²SCAN+rVV10", "starting_structure": "a calculated one from the Materials Cloud three-dimensional crystals database, as copied in the data set Massive Atomic Diversity"}, "ground_state": {"method": "r²SCAN+rVV10", "program": "dft", "energy_above_hull_meV_per_atom": 0, "magnetic_order": "none"}, "notes_on_the_results": {"notes": ["Without the coupling, neither edge is a threefold level that lies clear of the other bands, so no split-off energy is given."]}, "run_times": {"this_property": ["r²SCAN single point (24 atoms, 16 k-points): 21 s on 4 vCPUs (AMD EPYC).", "r²SCAN single point (24 atoms, 60 k-points): 11 s on 16 vCPUs (AMD EPYC).", "r²SCAN single point with band energies, 2 runs (24 atoms, 16 k-points): 9 s (bands at 12 k-points) and 17 s (bands at 41 k-points) on 16 vCPUs (AMD EPYC).", "r²SCAN+SOC single point with band energies (24 atoms, 16 k-points, with a search for the band edges over many further k-points): 32 s on 16 vCPUs (AMD EPYC).", "Together these used 20 vCPU-minutes."]}}